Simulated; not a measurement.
{"formula": "FeCuSb6", "space_group": "C2/m", "property": "plasma frequency and Fermi velocity", "method": {"name": "r²SCAN", "program": "The DFT code and BoltzTraP2 26.3.1", "known_error": "In our tests on 28 metals, its plasma frequencies missed the measured ones by 13% in the median and were mostly too high, most of all in the magnets Fe and FeSn, at 1.7 and 2.6 times the measured."}, "notes": ["BoltzTraP2 interpolated the bands from 375 irreducible k-points. The sums over the Fermi surface are at 300 K, without spin–orbit coupling. The plasma frequency is Drude's, unscreened. All electrons are taken to have one mean free path λ, which isn't calculated. Correlations that make electrons heavier are left out.", "These are the figures of the magnetic order that is given, and can change much with that order.", "The remaining notes are on the crystal's structure and ground state.", "r²SCAN puts the magnetic metals Cr, Fe and Co too low in energy beside many of their compounds, so one that has been made can seem unstable, most of all where that element is among its competing phases.", "r²SCAN can give a metal moments that are too large, or that the real one lacks, and can choose the wrong order."], "caution": "The crystal's structure or ground state is in some doubt; see the notes after the results.", "values": {"plasma_frequency_eV": 2.33, "rms_fermi_velocity_1e5_m_per_s": 3.91, "resistivity_times_mean_free_path_1e-16_ohm_m2": 38.4, "lowest_plasma_frequency_eV": 2.15, "highest_plasma_frequency_eV": 2.49, "resistivity_times_mean_free_path_along_best_axis_1e-16_ohm_m2": 33.1, "resistivity_times_mean_free_path_along_worst_axis_1e-16_ohm_m2": 46.7, "spin_polarisation_of_current_percent": 32}, "structure": {"cell": {"a": 13.024, "b": 9.187, "c": 9.226, "beta": 134.62}, "sites": [["Fe", "4e", 0.25, 0.25, 0], ["Cu", "4f", 0.25, 0.25, 0.5], ["Sb", "4i", 0.1519, 0, 0.3082], ["Sb", "4i", 0.1721, 0, 0.0146], ["Sb", "8j", 0.0088, 0.3423, 0.8476], ["Sb", "8j", 0.1562, 0.1622, 0.6652]], "relaxed_in": "r²SCAN", "starting_structure": "a calculated one from the Alexandria database"}, "ground_state": {"method": "r²SCAN", "program": "dft", "energy_above_hull_meV_per_atom": 64, "magnetic_order": "ferromagnetic", "kind_of_order_is_decided_in_this_method": false}, "notes_on_the_results": {"notes": ["The plasma frequency is 2.49 eV at 8° from the normal to the ab plane, 2.35 along b and 2.15 at 8° from a, with a root mean square of 2.33.", "The resistivity times λ is 33.1 × 10⁻¹⁶ Ω m² at 3° from the normal to the ab plane, 37.8 along b and 46.7 at 3° from a, with a harmonic mean of 38.4.", "The mean plasma frequency is 1.90 eV for the majority spin and 1.36 eV for the minority spin, which add in squares. In these sums the two spins have 0.20 and 0.14 states per eV and atom, with root-mean-square velocities of 4.14 and 3.55 × 10⁵ m/s. With one relaxation time, the current's spin polarisation is 32%, in favour of the majority spin.", "The remaining notes are on the crystal's structure and ground state.", "The magnetic order is undecided, since the lowest states are too close to rank with confidence."]}, "run_times": {"this_property": ["r²SCAN single point with band energies, 5 runs (16 atoms, 252 k-points, spin-polarised): from 94 s (bands at 320 k-points) to 4.0 min (bands at 375 k-points) on 16 vCPUs, summing to 14 min.", "BoltzTraP2, band interpolation and Boltzmann transport, 3 runs (16 atoms, 13 bands): from 3 s (57 irreducible k-points) to 5 s (375 irreducible k-points) on 4 vCPUs (AMD EPYC), summing to 13 s.", "Together these used 3.7 vCPU-hours."]}}